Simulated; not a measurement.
{"formula": "Ba2ZnBi2", "space_group": "Ibam", "property": "point defect", "of": {"defect": "Zn vacancy"}, "method": {"name": "r²SCAN+rVV10 supercell at one k-point, searched from several starting structures in PBEsol, corrected for its size, and set against HSE06's band edges", "program": "VASP 6.6.1, with our DFT code for the band edges and the permittivity, and pydefect 0.10.1 for the correction"}, "notes": ["Charges from +2 to −2 were calculated, in a supercell of 50 atoms whose images lie 13.4 Å apart. There, at one mean-value k-point, away from Γ, VASP relaxed twelve defect structures with PBEsol, and then, with r²SCAN+rVV10, the best at each charge that the defect held. A relaxation stops, often at its first step in the second functional, once it is predicted to gain under 4 meV more in the first or 8 meV in the second, and that gain is counted. One that runs out of steps may have up to 50 meV left. The size correction (after Kumagai and Oba) uses a static permittivity of 17 to 26 by axis.", "At a charge of 0 or above, the vacancy's holes can bond the anions around it in many ways. So further starting structures brought those anions together, or moved one towards the empty site. The most promising new structures, if any, were also relaxed in r²SCAN+rVV10, and count where it finds them clearly lower. A still lower one isn't ruled out.", "The remaining notes are on the crystal's structure and ground state.", "Without spin–orbit coupling, the gap in r²SCAN+rVV10 of a compound of Pb, Bi or Po can be far wider than the real one, as it is in PbTe and Bi₂Te₃.", "With spin–orbit coupling a gap in r²SCAN+rVV10 is usually too narrow, so it needn't be nearer the real one than the gap without."], "caution": "Some of these results are doubtful; see the notes after them.", "values": {"host_band_gap_eV": 0.55, "stable_charges": [0, -1, -2], "transition_levels": [{"charges": "0/-1", "above_valence_band_eV": 0.01, "below_conduction_band_eV": 0.54, "kind": "shallow acceptor"}, {"charges": "-1/-2", "above_valence_band_eV": 0.04, "below_conduction_band_eV": 0.51, "kind": "shallow acceptor"}], "formation_energy_with_fermi_level_at_valence_band_top_eV": {"0": 0.65, "-1": 0.66, "-2": 0.71}, "formation_energy_with_fermi_level_in_mid_gap_eV": 0.16, "growth_for_these_energies": {"favours_the_defect": "most", "chemical_potentials_from_elements_at_0_K_eV": {"Zn": -0.27}, "in_equilibrium_with": ["solid Ba₁₁Bi₁₀ (structure by analogy)", "solid Ba₂Bi₃ from the Materials Project"]}, "opposite_growth": {"chemical_potentials_from_elements_at_0_K_eV": {"Zn": -0.07}, "in_equilibrium_with": ["solid Ba₂Bi₃ from the Materials Project", "solid BaZn₁₃ from the Materials Project"], "adds_to_formation_energy_eV": 0.2}}, "structure": {"cell": {"a": 7.299, "b": 14.372, "c": 7.096}, "sites": [["Ba", "8j", 0.207, 0.3647, 0], ["Zn", "4a", 0, 0, 0.25], ["Bi", "8j", 0.2088, 0.1129, 0]], "relaxed_in": "r²SCAN+rVV10", "starting_structure": "a measured one from the Crystallography Open Database"}, "ground_state": {"method": "r²SCAN+rVV10", "program": "our DFT code", "energy_above_hull_meV_per_atom": 0, "magnetic_order": "none"}, "notes_on_the_results": {"notes": ["Aligned by the mean electrostatic potential, HSE06's valence-band top lies 0.12 eV below r²SCAN+rVV10's, and its conduction-band bottom 0.16 eV above r²SCAN+rVV10's, whose gap is 0.27 eV with the supercell's settings. Spin–orbit coupling is left out, and may narrow that gap by up to about 1 eV. Unless it is said below, a deep level stays put while those edges move, so its depth changes by that edge's shift.", "The level (0/−1) is shallow: no deeper state of its hole was found by a search that began in PBEsol, and a hydrogen-like model with a calculated band mass of 0.34 free-electron masses binds it by roughly 0.011 eV. The level (−1/−2) is shallow: no deeper state of its hole was found by a search that began in PBEsol, and a hydrogen-like model with a calculated band mass of 0.34 free-electron masses binds it by roughly 0.044 eV.", "At a charge of −2, its 4 nearest Bi (at first 2.85 Å away) move about 0.2 Å outwards, and its 4 nearest Ba (at first 3.39 Å away) move about 0.25 Å inwards.", "With the Fermi level at the valence-band top, the formation energy is 2.57 eV at a charge of +2. By these runs that charge is never stable, and in a larger cell the defect may not keep it.", "With the Fermi level less than 0.20 eV below the conduction-band bottom its energy is below zero, so it would form until it had pushed the Fermi level back.", "The remaining notes are on the crystal's structure and ground state.", "Spin–orbit coupling takes the ground state's density of states at the Fermi level from 0.00 to 0.07 per eV per atom."], "on_the_method": {"known_error": "This sort of defect wasn't checked systematically, but donors' levels deeper than 0.1 eV were 0.4 eV from measured ones on average, and anion vacancies' 0.6 eV; formation energies were 0.5 eV off for Schottky and Frenkel pairs, nearly all in halides, and a like calculation of neutral oxygen vacancies was 0.8 eV off."}}, "run_times": {"this_property": ["Our DFT code, r²SCAN single point, 2 runs (10 atoms): 9 s (32 k-points) and 12 s (120 k-points) on 4 vCPUs (AMD EPYC).", "Our DFT code, r²SCAN single point with band energies (10 atoms, 72 k-points, bands at 80 k-points): 10 s on 16 vCPUs (AMD EPYC).", "Our DFT code, r²SCAN single point with band energies (10 atoms, 72 k-points, bands at 22 k-points): 17 s on 4 vCPUs (AMD EPYC).", "Our DFT code, HSE06 single point with band energies (10 atoms, 48 k-points, bands at 2 k-points): 96 s on 16 vCPUs (Intel Xeon).", "Our DFT code, r²SCAN single point with band energies (10 atoms, 48 k-points, bands at 4 k-points): 13 s on 4 vCPUs (Intel Xeon Platinum 8488C).", "Our DFT code, r²SCAN DFPT Γ-point phonons, permittivity and Born charges with their ground state (10 atoms, 120 k-points, 7×7×7 k-mesh for the density and further k-points of its own for the field's response): 11 s on one H100 GPU.", "pydefect, finite-size charge corrections, 7 runs: 2 to 4 s each on 4 vCPUs, summing to 19 s.", "Its runs, timed or not, include those on the perfect crystal, and any on an element, but not those behind its hull of competing phases."]}}